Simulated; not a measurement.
{"conductor": "W (bcc)", "boundary": "Σ13 (510)[001] symmetric tilt boundary", "disorientation_deg": 22.6, "guest": "N", "series": ["The resistance that guests add to the Σ13 (510)[001] symmetric tilt boundary of W (bcc)", "The resistance that N adds to conductors' grain boundaries"], "method": "Landauer transmission at zero bias between two semi-infinite perfect crystals, from plane-wave PAW DFT in our DFT code, in r²SCAN, PBEsol, LAK (the meta-GGA of Lebeda, Aschebrock and Kümmel) and PBEsol+SOC (with spin–orbit coupling), all on one structure. The junction's potential comes from a slab of 81 atoms, with about 15 Å or more of each crystal, k-points that span 38 Å or more, a Gaussian smearing of 0.1 eV and no search for lower electronic states. Each crystal's potential comes from a bulk run of its own. The plane waves fade out smoothly around 510 eV in r²SCAN, 480 eV in PBEsol, 570 eV in LAK and 480 eV in PBEsol+SOC. The conductance per area, G, is averaged over the electrons' energies at 300 K, with the atoms at rest, and is summed over 1,413 inequivalent k-points in r²SCAN, which the program refined. With G₁ and G₂ the perfect crystals' ballistic conductances, the specific resistance is 1/G − (1/G₁ + 1/G₂)/2, a formula that takes the arriving electrons' directions to be randomised. 1 fΩ m² is 10⁻¹⁵ Ω m². Those sizes and methods are of the cell with 3.91 guests per nm². The clean boundary has the same cutoffs, in its own repeat.", "structure_found_by": "The clean boundary is flat, ordered and at 0 K. 2,259 trials on interatomic potentials, ranked by the learned potential PET-MAD, proposed its forms. r²SCAN relaxed the best in a periodic bicrystal, whose boundaries are about 13 Å apart, and this is the lowest that ended soundly, or the simplest that ties with it. It was then set between two perfect crystals at r²SCAN's lattice, which were held at the offset of that bicrystal's grains, and r²SCAN relaxed the 20 Å between them again, in a slab with about 7 Å or more of each. At 1.3 guests per nm², a learned potential proposed the guest's sites, r²SCAN relaxed 8 of them, and the lowest sound one was taken. Each denser cell starts from that site in a smaller repeat, with no new search, so it needn't be the lowest form at its coverage, and whether it would form wasn't calculated. Every cell was relaxed as a bicrystal with guests at one of its two boundaries, whose grains could part and slide, and then between perfect crystals as the clean one was. The guests are an ordered array, and not a random one. The dilute guest had no moment over 0.1 μB, so no cell has spin.", "tests": "On 15 ordered grain boundaries in 11 conductors, 25 Å of each crystal in the slab changed the resistance by at most 0.5%. Relaxing a region about 10 Å thicker around each of those boundaries changed its resistance by at most 2%. As a second code, SIESTA with TBtrans repeated 200 of our smaller ordered boundaries in PBEsol, on the same structures and by the same formula. Of those, 95 had a guest, and 183 were drawn at random. It gave no result on 2 more. Our DFT code's whole resistance differed from SIESTA's by a median 1.3%, and by at most 20%. In seven null tests, in which the guest was the host's own atom in a shaken supercell, the resistance came within 1.5% of the clean boundary's, and our margin for a real change is twice that. Without the refined run, what the guests add in the main method moved by a median 0.2% of the clean boundary's resistance, and by at most 3%, in 51 cells of 19 cases. A null test at copper's coherent twin was then 3.6% off, so without that run the margin is 7% at a boundary that reflects under a tenth.", "lab_check": "We found no usable measurement of what a known amount of an impurity adds to a boundary's resistance. On elemental metals' clean boundaries this method missed its lab check, as in earlier studies, since real polycrystals resisted up to several times as much.", "the_dilute_site": {"about": "In r²SCAN, PBEsol and RPBE, on r²SCAN's structures, scaled to each method's lattice, at a fixed length and at 0 K. A negative energy favours the boundary over the guest's lowest site in the bulk. In 20 tests, twice the area moved such an energy by about 0.04 eV on average (3 to 6% of the mean size), and by 0.2 eV at most. The lab check above isn't of these energies.", "sort": "an added atom", "distance_from_the_boundary's_plane_A": 0.74, "segregation_energy_eV": {"r²SCAN": -2.71, "PBEsol": -2.56, "RPBE": -2.51}}, "by_coverage": [{"guests_per_nm2": 1.3, "guests'_spacing_along_their_rows_and_between_those_A": [9.4, 8.2], "doubts": ["Some of these results are doubtful; see the notes after them."], "results": {"r²SCAN": {"specific_resistance_fOhm_m2": 0.951, "conductance_per_fOhm_m2": 0.4792, "perfect_crystal's_ballistic_conductance_per_fOhm_m2": 0.88, "percent_of_channels_reflected": 45.6, "program's_estimate_of_the_k_sum's_error_in_the_conductance_percent": 0.7}, "PBEsol": {"specific_resistance_fOhm_m2": 0.895, "conductance_per_fOhm_m2": 0.5169, "perfect_crystal's_ballistic_conductance_per_fOhm_m2": 0.962, "percent_of_channels_reflected": 46.2, "program's_estimate_of_the_k_sum's_error_in_the_conductance_percent": 0.8}, "LAK": {"specific_resistance_fOhm_m2": 1.07, "conductance_per_fOhm_m2": 0.424, "perfect_crystal's_ballistic_conductance_per_fOhm_m2": 0.777, "percent_of_channels_reflected": 45.5, "program's_estimate_of_the_k_sum's_error_in_the_conductance_percent": 0.7}, "PBEsol+SOC": {"specific_resistance_fOhm_m2": 1.12, "conductance_per_fOhm_m2": 0.426, "perfect_crystal's_ballistic_conductance_per_fOhm_m2": 0.812, "percent_of_channels_reflected": 47.6, "program's_estimate_of_the_k_sum's_error_in_the_conductance_percent": 0.8}}, "clean_boundary's_specific_resistance_fOhm_m2": {"r²SCAN": 0.788, "PBEsol": 0.755, "LAK": 0.857, "PBEsol+SOC": 0.943}, "added_resistance_fOhm_m2": {"r²SCAN": 0.162, "PBEsol": 0.14, "LAK": 0.215, "PBEsol+SOC": 0.173}, "added_as_percent_of_the_clean": {"r²SCAN": 21, "PBEsol": 19, "LAK": 25, "PBEsol+SOC": 18}, "agreement": "All 4 methods with a value have it raise the resistance, by 18% to 25%.", "in_r²SCAN": {"guest's_neighbours_within_1.25_times_its_shortest_bonds_A": {"W": [1.93, 1.95, 2.17, 2.17, 2.37]}, "widening_over_the_clean_boundary_A": 0.04, "grains'_slide_from_the_start_A": 0.1, "largest_change_in_a_distance_under_3.5_A_from_the_start_A": 0.02, "guest's_Bader_charge_e": -1.53}, "notes_on_the_results": {"doubts": ["In r²SCAN and PBEsol and LAK and PBEsol+SOC this cell or the clean one lacks the second, refined self-consistent run, so their difference is less sure."]}}, {"guests_per_nm2": 3.91, "guests'_spacing_along_their_rows_and_between_those_A": [3.2, 8.1], "doubts": ["Some of these results are doubtful; see the notes after them."], "results": {"r²SCAN": {"specific_resistance_fOhm_m2": 1.46, "conductance_per_fOhm_m2": 0.3847, "perfect_crystal's_ballistic_conductance_per_fOhm_m2": 0.879, "percent_of_channels_reflected": 56.2, "program's_estimate_of_the_k_sum's_error_in_the_conductance_percent": 0.8}, "PBEsol": {"specific_resistance_fOhm_m2": 1.33, "conductance_per_fOhm_m2": 0.4215, "perfect_crystal's_ballistic_conductance_per_fOhm_m2": 0.958, "percent_of_channels_reflected": 56.0, "program's_estimate_of_the_k_sum's_error_in_the_conductance_percent": 0.9}, "LAK": {"specific_resistance_fOhm_m2": 1.71, "conductance_per_fOhm_m2": 0.3343, "perfect_crystal's_ballistic_conductance_per_fOhm_m2": 0.778, "percent_of_channels_reflected": 57.0, "program's_estimate_of_the_k_sum's_error_in_the_conductance_percent": 0.8}, "PBEsol+SOC": {"specific_resistance_fOhm_m2": 1.62, "conductance_per_fOhm_m2": 0.3509, "perfect_crystal's_ballistic_conductance_per_fOhm_m2": 0.813, "percent_of_channels_reflected": 56.8, "program's_estimate_of_the_k_sum's_error_in_the_conductance_percent": 0.8}}, "clean_boundary's_specific_resistance_fOhm_m2": {"r²SCAN": 0.788, "PBEsol": 0.755, "LAK": 0.857, "PBEsol+SOC": 0.943}, "added_resistance_fOhm_m2": {"r²SCAN": 0.674, "PBEsol": 0.574, "LAK": 0.848, "PBEsol+SOC": 0.677}, "added_as_percent_of_the_clean": {"r²SCAN": 85, "PBEsol": 76, "LAK": 99, "PBEsol+SOC": 72}, "agreement": "All 4 methods with a value have it raise the resistance, by 72% to 99%.", "in_r²SCAN": {"guest's_neighbours_within_1.25_times_its_shortest_bonds_A": {"W": [1.96, 1.99, 2.19, 2.19, 2.27]}, "widening_over_the_clean_boundary_A": 0.1, "grains'_slide_from_the_start_A": 0.37, "largest_change_in_a_distance_under_3.5_A_from_the_start_A": 0.23, "guest's_Bader_charge_e": -1.54}, "notes_on_the_results": {"doubts": ["From its start at the searched site the grains slid by 0.4 Å, and neighbours' distances changed by up to 0.2 Å. So the boundary has changed its form, and the added resistance includes that.", "In r²SCAN and PBEsol and LAK and PBEsol+SOC this cell or the clean one lacks the second, refined self-consistent run, so their difference is less sure."]}}], "the_boundary": {"about": "In r²SCAN, for the clean boundary in the periodic bicrystal. A bond joins atoms within 3.83 Å. An atom is disturbed if its neighbours lie, as a root mean square, over a tenth of the shortest bond from their places in either grain.", "lattice_constants_A": [3.169, 3.169, 3.169], "energy_J_m2": 2.472, "excess_volume_A3_per_A2": 0.27, "repeat's_area_A2": 25.6, "the_boundary's_plane_is": "a mirror", "disturbed_atoms_per_nm2": 23.4, "net_bonds_missing_per_nm2": 11.7, "shortest_distances_A": {"bicrystal": {"W–W": 2.57}, "bulk": {"W–W": 2.74}}}, "structure_at_3.91_guests_per_nm2": {"guest's_place_among_the_atoms_between_counted_from_0": 17, "repeat_in_the_plane_A": [[3.169, 0.0, 0.0], [-1.5845, 8.0794, 0.0]], "lower_crystal": {"fills_the_heights_below_A": 3.246, "vectors_A": [[3.169, 0.0, 0.0], [1.5845, 8.0794, 0.0], [0.0, -3.1074, 0.6215]], "atoms_A": [["W", -0.792, 4.047, 6.664]]}, "atoms_between_A": [["W", 2.377, 3.422, 3.555], ["W", 2.377, 0.316, 4.176], ["W", 0.792, 5.285, 4.797], ["W", 0.792, 2.179, 5.423], ["W", -0.792, 7.152, 6.039], ["W", -0.792, 4.042, 6.667], ["W", 2.377, 0.937, 7.286], ["W", 0.792, 5.908, 7.909], ["W", 0.792, 2.804, 8.533], ["W", -0.792, 7.77, 9.134], ["W", -0.792, 4.667, 9.779], ["W", 2.377, 1.554, 10.38], ["W", 0.792, 6.501, 11.01], ["W", 0.792, 3.484, 11.623], ["W", 0.792, 0.243, 12.179], ["W", -0.792, 5.389, 13.086], ["W", 2.377, 2.288, 13.344], ["N", -0.792, 7.08, 14.084], ["W", 0.792, 0.843, 14.828], ["W", 0.792, 3.85, 14.981], ["W", 0.792, 6.757, 15.558], ["W", 2.377, 1.988, 16.509], ["W", -0.792, 4.988, 16.958], ["W", 0.792, 0.021, 17.643], ["W", 0.792, 3.197, 18.267], ["W", 0.792, 6.271, 18.807], ["W", 2.377, 1.293, 19.499], ["W", -0.792, 4.419, 20.107], ["W", -0.792, 7.513, 20.717], ["W", 0.792, 2.549, 21.345], ["W", 0.792, 5.659, 21.959], ["W", 2.377, 0.684, 22.589], ["W", 2.377, 3.794, 23.21]], "upper_crystal": {"fills_the_heights_above_A": 23.516, "vectors_A": [[-3.169, 0.0, 0.0], [-1.5845, -8.0794, 0.0], [0.0, 3.1074, 0.6215]], "atoms_A": [["W", -0.792, 4.416, 20.098]]}}, "run_times": ["r²SCAN relaxation between two leads, in our DFT code (54 atoms): 9 s on one H200.", "r²SCAN relaxation of a bicrystal and its third vector, in our DFT code, 2 runs (126 to 127 atoms): 12 to 14 s each on one H100.", "r²SCAN relaxation between two leads, in our DFT code, 2 runs (55 to 163 atoms): 13 to 31 s each on one H100.", "r²SCAN transmission in our DFT code, 3 runs (80 to 241 atoms): 84 to 500 s each on one H100.", "PBEsol transmission in our DFT code, 3 runs (80 to 241 atoms): 67 to 374 s each on one H100.", "LAK transmission in our DFT code, 3 runs (80 to 241 atoms): 126 to 769 s each on one H100.", "transmission in our DFT code, with no result as it ran out of memory: 158 s on one H100.", "PBEsol+SOC transmission in our DFT code, in which at least one calculation stopped for want of memory: 18 s on 32 vCPUs (Intel Xeon).", "PBEsol+SOC transmission in our DFT code, 3 runs (80 to 241 atoms): 260 to 5,808 s each on one H100.", "r²SCAN relaxation of a bicrystal and its third vector, in our DFT code, 2 runs (42 to 43 atoms): 43 to 206 s each on 16 vCPUs (Intel Xeon)."]}